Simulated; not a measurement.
{"film": "amorphous In–Zn oxide (In:Zn = 5:1)", "defect": "one H in an oxygen vacancy", "series": "Single H atoms in oxygen vacancies in amorphous In–Zn oxide (In:Zn = 5:1), from site to site", "method": "Plane-wave PAW DFT in our DFT code, at the one k-point (¼, ¼, ¼) and at the film's own fixed lattice. r²SCAN found the structures, with the middle of a smooth cutoff at 330 eV in the searches and then at 540 eV. HSE06, DD-PBE0 and HISS are single points at those structures, at 510 eV. DD-PBE0 has 1/ε∞ = 0.244 of exact exchange, by the film's calculated ε∞, and HISS is a double range-separated hybrid. An even number of electrons was relaxed without spin, and then tested for a lower magnetic state in r²SCAN, but in the hybrids only at saddles with a narrow gap. \"HSE06, relaxed\" is no single point, but has each structure converged again in HSE06. At each charge DFT relaxed starting structures about the site, and for a full shell that stayed there a learned potential proposed more. The lowest form at the site was taken, which needn't be the lowest in the cell. Where hops were searched, it then settled, step by step, into any lower minimum that it reaches with its electrons kept, either over less than 0.2 eV or, if that minimum is no hop away, by a way no higher than its lowest hop. Values are for the settled form unless they say otherwise. Only forms with the H on metal were searched, and a hydroxyl beside trapped electrons may lie lower. Further electrons count as the defect's if a metal within 4.2 Å of the H has a good share of them, so their trap may be a new bond beside it. Some starts at −1 moved metals or an O by 1 to 3 Å to make room for one, and how fast such a form arises is unknown. The learned potential followed up only the first round of those starts, and only where that gave a new or lower form. A formation energy has the Fermi level at the conduction edge, counts O from ½O₂ and H from ½H₂ at rest, and has Kumagai and Oba's correction for a charge's images. A level (q/q′) is the Fermi level at which those charges tie. Levels are counted from the same method's conduction edge in the perfect cell, with its atoms at rest, so a negative one is in the gap and a positive one in the band. That edge is at Γ, from a 2×2×2 mesh. Electrons that spread over more than a quarter of the atoms are the band's, and give no value. Atoms' shares and charges, lengths and harmonic wavenumbers are r²SCAN's. A free energy adds the ideal gas and three modes for each atom that comes or goes, and no other change in the film's vibrations or edges. To see whether the glass itself had relaxed, each full shell's form was undone, with any missing O put back in the best of up to 25 holes. A form one hop away wasn't, and may include such a gain. It's the end of one of the lowest few hops, and others may end lower. In, Ga and Zn count as bonded to O within 2.65, 2.35 and 2.5 Å, and to H within 2.45, 2.2 and 2.25. A bond to O is broken or made if it passes that by 0.15 Å on both sides. Coordinates are in Å from the O, the vacant site, the H or the middle of two H.", "film's_making": "The film is modelled by 7 cubic, periodic and stoichiometric cells of 174 atoms, with no surface and no hydrogen of their own. A learned potential cooled each from a melt, at 30 K/ps from 1,900 to 700 K, at no pressure. Most compositions were cooled more slowly, but those like this one then tend to crystallise. 1 more of this film's cells was dropped for beginning to crystallise. r²SCAN relaxed the cells to zero pressure, though a cube keeps a shear stress of about 1 GPa, and aged them: it put a vacancy (neutral, and +2) or a proton at each O, or a hydride beside each metal atom, relaxed, undid that and relaxed again, and kept any form that was over 0.04 eV lower with no O–O or metal–metal bond. A wider search can still find lower ones. A sputtered or ALD film isn't made so, and its structure may differ.", "known_errors": "At 34 sites r²SCAN's search was repeated with twice the effort and another seed. Of their 60 forms, 49 kept their energy within 0.05 eV. Seven came out lower, by up to 0.4 eV (about 30% of r²SCAN's gap), and four higher, by up to 0.75. Forms in five compositions were relaxed again in cells eight times as large, in r²SCAN at the lower cutoff and with no new search. Some bare vacancies then gave their electrons to the band, and fell by 0.4 to 1.5 eV (30% of r²SCAN's gap or more), so the small cell can hold forms that a film wouldn't. They were all three neutral ones whose filled level lay within 0.3 eV of the conduction edge, three of 13 from there to 0.7, and seven of nine at +1 within 0.6, but none of 13 deeper forms. With electrons kept at the defect, 39 levels moved by 0.05 eV (root mean square; 4% of that gap), and 81 formation energies by 0.06, but 20 others, in which more than five atoms move over 0.5 Å, by 0.18 (15%). At the same structures, 16 r²SCAN levels differed in VASP by 0.04 eV, and 40 formation energies by 0.07 (root mean squares; 3 and 5% of the gap). From each method's conduction edge, 29 levels lay on average 0.57 eV higher in r²SCAN than in the RPA with G₀W₀'s edge, and 0.40 higher in HSE06 (19 and 14% of G₀W₀'s gap). DD-PBE0's and HISS's differed from the RPA's by 2 and 5% of it (root mean squares), though their gaps are 17% wider. Those tests were made before starts that rearrange the film were added at −1. With about twice the starts, that form's energy then stayed within 0.05 eV at 11 of 16 sites, fell at two, by up to 0.7 eV (about half of r²SCAN's gap), and rose at three, by up to 0.5. In cells eight times as large, 20 forms with two electrons trapped beside one H were relaxed again too. Five of the nine whose filled level lay over r²SCAN's conduction edge or within 0.3 eV of it gave them to the band, but none of 11 deeper ones. With their electrons kept, their levels moved by 0.05 eV (root mean square; 3% of r²SCAN's gap). ", "lab_check": "We found no measured thermodynamic level or formation energy of this defect in an amorphous film, so those and their trends with composition are unchecked. In crystalline ZnO, r²SCAN makes H on an O site a shallow donor, as is observed. Five of hydrogen's harmonic wavenumbers in crystalline ZnO and In₂O₃ were 5.3% from measured ones in r²SCAN (root mean square, with the stretches' anharmonicity taken out), which just misses our bar of 5%. This defect's two were 8% low and 5% high. HSE06's gap of amorphous InGaZnO₄ is 21% under measured ones, and DD-PBE0's and HISS's are 8 to 9% over.", "cell": {"atoms": "In60 Zn12 O102", "side_Å": 13.24, "film's_density_g/cm³": 6.63}, "site": "cell 3, site 139 (In3Zn), an O that was chosen at random, apart from its cell's others", "that_O_in_the_perfect_film": {"its_metals_(and_how_many_O_each_has)": "Zn at 2.07 Å (4 O), In at 2.16 Å (5 O), In at 2.19 Å (6 O), In at 2.33 Å (6 O)", "Bader_charge_e": -1.31, "electron's_potential_energy_over_the_mean_at_O_eV": -0.2, "atoms_within_3.5_Å_xyz": "O 0.00 0.00 0.00; Zn -1.53 1.19 0.74; In 0.45 -1.40 1.59; In -1.17 -1.49 -1.10; In 1.06 0.76 -1.94; O 2.68 0.92 -0.38; O -0.11 2.58 1.31; O -0.82 -0.20 -2.77; O -0.71 -2.80 0.48; In 1.96 1.67 1.50; O -2.91 -0.31 -0.88; O 1.93 -0.18 2.46; O -0.34 2.30 -2.14; O 1.94 -2.47 0.54; O -2.45 0.19 2.07; In 3.14 -1.27 -0.71"}, "cell's_gap_eV": {"r²SCAN": 0.94, "HSE06": 1.91, "DD-PBE0": 2.54, "HISS": 2.8, "HSE06, relaxed": 2.0}, "calculated_static_permittivity_in_the_correction": 15.4, "charges": [{"charge": "+1", "starting_structures": "28", "hydrogen_is": "H on metal", "hydrogen": [{"nearest_O_Å": 2.727, "its_metals": "In at 1.89 Å (4 O), In at 2.12 Å (5 O)", "Bader_charge_e": -0.47}], "from_the_chosen_site_Å": 0.26, "film's_change": {"furthest_move": "Zn by 1.22 Å", "move_over_0.5_Å": "1 Zn, 1 O and 2 In", "bonds_broken": "2 In–O", "bonds_made": "2 In–O and 1 Zn–O"}, "atoms_within_3.5_Å_xyz": "H 0.00 0.00 0.00; In 0.42 -1.10 1.48; In -1.23 -1.30 -1.15; O -0.78 -2.57 0.44; In 1.13 0.92 -2.34; O 2.58 1.03 -0.60; O -0.81 -0.04 -2.80; O 1.88 -2.23 0.43; O 1.95 0.04 2.36; O -2.94 -0.10 -1.02; O -2.52 0.45 1.92; O -0.69 3.04 1.21; O -0.27 2.45 -2.32; Zn -2.45 2.13 0.98; In 2.53 1.81 1.44; In 3.11 -1.15 -0.91; O 0.08 -2.56 -2.36", "H's_wavenumbers_cm⁻¹": [1258, 891, 547], "formation_energy_eV": {"r²SCAN": 2.76, "HSE06": 2.8, "DD-PBE0": 3.08, "HISS": 3.54, "HSE06, relaxed": 2.87}, "of_which_the_images'_correction_in_r²SCAN_eV": 0.09, "a_lower_form_one_hop_away": {"hop": "from H on metal to a hydroxyl", "barrier_in_r²SCAN_eV": 0.92, "formation_energy_eV": {"r²SCAN": 2.2, "HSE06": 2.37, "DD-PBE0": 2.68, "HISS": 3.48, "HSE06, relaxed": 2.39}}, "to_add_for_a_free_energy_eV": {"for its O, against 0.2 bar of O₂": {"100 °C": -0.38}, "for its H, against 0.05 bar of H₂": {"100 °C": 0.28}, "note": "Those two gases can't be in equilibrium together. In H₂, water sets a far lower potential for O, which wasn't calculated."}}, {"charge": "0", "starting_structures": "4, of which 1 trapped their charge elsewhere in the film and 2 gave electrons to the conduction band", "hydrogen_is": "H on metal", "hydrogen": [{"nearest_O_Å": 2.676, "its_metals": "Zn at 1.85 Å (3 O), In at 2.07 Å (4 O), In at 2.39 Å (4 O)", "Bader_charge_e": -0.43}], "trapped_electrons": {"of_the_highest_filled_level": "In with 4 O has 14% (and gains 0.40 e), In with 4 O has 14% (and gains 0.35 e)", "closest_of_those_metals": "In–In at 2.90 Å, against 3.14 in the perfect film"}, "from_the_chosen_site_Å": 0.39, "film's_change": {"furthest_move": "O by 1.66 Å", "move_over_0.5_Å": "10 O, 2 Zn and 1 In", "bonds_broken": "5 In–O and 2 Zn–O", "bonds_made": "4 In–O and 1 Zn–O"}, "trapped_electrons'_Kohn–Sham_level_eV": {"r²SCAN": 0.25, "HSE06": -0.2, "DD-PBE0": -0.81, "HISS": -0.76, "HSE06, relaxed": -0.35}, "formation_energy_eV": {"r²SCAN": 5.05, "HSE06": 4.93, "DD-PBE0": 4.93, "HISS": 5.41, "HSE06, relaxed": 4.93}}, {"charge": "−1", "starting_structures": "103, of which 85 gave electrons to the conduction band, 3 trapped their charge elsewhere in the film and 2 went to another place or bonding", "hydrogen_is": "H on metal", "hydrogen": [{"nearest_O_Å": 2.41, "its_metals": "In at 1.89 Å (5 O), In at 1.94 Å (5 O)", "Bader_charge_e": -0.45}], "trapped_electrons": {"of_the_highest_filled_level": "In with 4 O has 25% (and gains 0.77 e), In with 4 O has 10% (and gains 0.29 e)", "closest_of_those_metals": "In–In at 2.98 Å, against 3.59 in the perfect film"}, "from_the_chosen_site_Å": 1.16, "film's_change": {"furthest_move": "O by 2.23 Å", "move_over_0.5_Å": "2 O and 2 In", "bonds_broken": "4 In–O", "bonds_made": "3 In–O and 1 Zn–O"}, "atoms_within_3.5_Å_xyz": "H 0.00 0.00 0.00; In -1.51 -1.13 -0.12; In 0.39 0.67 -1.78; O -0.33 0.64 2.30; O -1.60 -0.15 -2.10; O 2.14 -0.49 -1.51; In 2.66 -0.73 0.48; O -0.25 -2.46 -1.33; O -0.79 2.40 -1.29; O 2.41 1.29 0.96; O -1.10 -2.36 1.56; O 1.53 -2.08 1.64; In 0.11 -1.25 2.98; Zn -2.02 1.65 2.01; O -3.29 -0.04 0.19; In 1.19 2.05 2.45", "H's_wavenumbers_cm⁻¹": [1301, 1179, 655], "trapped_electrons'_Kohn–Sham_level_eV": {"r²SCAN": -0.04, "HSE06": -0.53, "DD-PBE0": -1.13, "HISS": -0.99, "HSE06, relaxed": -0.67}, "formation_energy_eV": {"r²SCAN": 5.58, "HSE06": 5.0, "DD-PBE0": 4.74, "HISS": 4.87, "HSE06, relaxed": 4.95}, "of_which_the_images'_correction_in_r²SCAN_eV": 0.1, "to_add_for_a_free_energy_eV": {"for its O, against 0.2 bar of O₂": {"100 °C": -0.38}, "for its H, against 0.05 bar of H₂": {"100 °C": 0.31}, "note": "Those two gases can't be in equilibrium together. In H₂, water sets a far lower potential for O, which wasn't calculated."}}], "level_(+1/−1)_from_the_conduction_edge_eV": {"r²SCAN": 1.41, "HSE06": 1.1, "DD-PBE0": 0.83, "HISS": 0.66, "HSE06, relaxed": 1.04}, "that_level_with_the_lower_forms_one_hop_away_eV": {"r²SCAN": 1.69, "HSE06": 1.32, "DD-PBE0": 1.03, "HISS": 0.69, "HSE06, relaxed": 1.28}, "stable_charge_at_the_conduction_edge,_before_any_hop": {"r²SCAN": "+1", "HSE06": "+1", "DD-PBE0": "+1", "HISS": "+1", "HSE06, relaxed": "+1"}, "those_methods_agree_on_it": true, "formation_energy_of_this_site's_vacancy_with_no_H,_before_any_settling_elsewhere,_by_charge_eV": {"+2": {"r²SCAN": 1.79, "HSE06": 1.9, "DD-PBE0": 2.48, "HISS": 3.03, "HSE06, relaxed": 1.97}, "0": {"r²SCAN": 3.65, "HSE06": 3.64, "DD-PBE0": 3.68, "HISS": 4.42, "HSE06, relaxed": 3.59}}, "energy_of_filling_it_from_H₂,_for_each_H,_with_electrons_at_the_conduction_edge_eV": {"from charge 0 to +1": {"r²SCAN": -0.89, "HSE06": -0.84, "DD-PBE0": -0.6, "HISS": -0.88, "HSE06, relaxed": -0.72}, "from charge +2 to +1": {"r²SCAN": 0.98, "HSE06": 0.9, "DD-PBE0": 0.6, "HISS": 0.5, "HSE06, relaxed": 0.91}}, "notes": ["At charge 0, in r²SCAN, HSE06 and relaxed HSE06, the highest filled level lies over the conduction edge or within 0.6 eV of it, so in a larger cell the band may take its electrons.", "At charge −1, in r²SCAN, the highest filled level lies over the conduction edge or within 0.3 eV of it, so in a larger cell the band may take its electrons.", "At charge −1, a start whose charge was trapped further off, and so doesn't count as this defect's, lay 0.3 eV lower in the search."], "note_on_the_runs": "A run of rough relaxations has up to four, with the time of all and the steps of the longest.", "run_times": ["rough r²SCAN relaxations of a search, in our DFT code, 12 runs (174 atoms): 53 to 598 s each on 8 vCPUs (AMD EPYC, Intel Xeon).", "relaxations with a learned potential, and not DFT (174 atoms): 5 s on one shared H100.", "rough r²SCAN relaxations of a search, in our DFT code, 50 runs (174 atoms): 122 to 3,506 s each on 4 vCPUs (AMD EPYC, AMD EPYC 9755, Intel Xeon).", "r²SCAN relaxation and single point, in our DFT code, 4 runs (174 atoms): 183 to 489 s each on 8 vCPUs (AMD EPYC, AMD EPYC 9755).", "single points in HSE06, DD-PBE0, HISS, with the search for lower states, in our DFT code, 4 runs (174 atoms): 40 to 147 s each on one H100.", "HSE06 relaxation and single point, in our DFT code, 4 runs (174 atoms): 23 to 62 s each on one H100.", "r²SCAN force constants by finite differences, in our DFT code, 3 runs (174 atoms): 268 to 322 s each on 8 vCPUs (AMD EPYC, AMD EPYC 9755, Intel Xeon).", "the molecule O₂ in each method, in our DFT code (2 atoms): 76 s on one H200.", "the molecule H₂ in each method, in our DFT code (2 atoms): 63 s on one H200.", "single points in r²SCAN, HSE06, DD-PBE0, HISS, with the search for lower states, in our DFT code (174 atoms): 148 s on one H100.", "single points in HSE06, with the search for lower states, in our DFT code (174 atoms): 44 s on one H100."]}